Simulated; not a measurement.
{"formula": "Sc2(CN2)3", "space_group": "R-3c", "property": "shifts of the vibrations at Γ with pressure", "method": {"name": "harmonic modes at Γ, from force constants by perturbation theory in r²SCAN, in cells with 2% less and more volume, with the shape and atoms relaxed", "program": "The DFT code, with our own scripts for the modes and their slopes", "known_error": "In our tests on 14 insulators without moments, half of 62 measured slopes, all under 10 cm⁻¹ per GPa, were met within 0.4, and nine in ten within 1.1."}, "notes": ["A Grüneisen parameter is −d ln ν/d ln V, and a slope is that times the frequency over the bulk modulus, both at zero pressure and 0 K.", "In our tests, two codes' Grüneisen parameters differed by up to 0.15 for lines above 170 cm⁻¹, and mostly by up to 0.4 for those from 90 to 150, and none under 90 was compared. For a line near 90 cm⁻¹ that pressure softens fast, they were −5.9 and −4.4.", "Polar modes are taken at their transverse frequencies.", "The remaining notes are on the crystal's structure and ground state.", "The gap in r²SCAN is typically 20 to 30% too narrow, by our tests."], "structure": {"cell": {"a": 5.958, "c": 28.96}, "sites": [["Sc", "12c", 0, 0, 0.1649], ["C", "18e", 0.3026, 0, 0.25], ["N", "36f", 0.0011, 0.4021, 0.957]], "relaxed_in": "r²SCAN", "starting_structure": "a calculated one from the Materials Project"}, "values": {"highest_mode_slope_cm-1_per_GPa": 9.4, "highest_mode_gruneisen_parameter": 0.3, "least_gruneisen_parameter_of_modes_from_50_cm-1": -4.9, "modes": [{"frequency_cm-1": 76, "symmetry": "Eu", "allowed_in": "infrared", "gruneisen_parameter": -4.9, "slope_cm-1_per_GPa": -5.2, "kinetic_energy_and_motion": "N 50%, Sc 50%"}, {"frequency_cm-1": 130, "symmetry": "A2g", "allowed_in": "neither Raman nor infrared", "gruneisen_parameter": 0.8, "slope_cm-1_per_GPa": 1.4, "kinetic_energy_and_motion": "N 65%, C 27%; shifts CN₂ groups"}, {"frequency_cm-1": 134, "symmetry": "A2u", "allowed_in": "infrared", "gruneisen_parameter": -0.7, "slope_cm-1_per_GPa": -1.2, "kinetic_energy_and_motion": "N 74%, C 24%; shifts CN₂ groups"}, {"frequency_cm-1": 140, "symmetry": "Eg", "allowed_in": "Raman", "gruneisen_parameter": -0.7, "slope_cm-1_per_GPa": -1.4, "kinetic_energy_and_motion": "N 71%, C 29%; shifts CN₂ groups"}, {"frequency_cm-1": 173, "symmetry": "A1g", "allowed_in": "Raman", "gruneisen_parameter": 0.06, "slope_cm-1_per_GPa": 0.1, "kinetic_energy_and_motion": "N 47%, Sc 40%"}, {"frequency_cm-1": 174, "symmetry": "A1u", "allowed_in": "neither Raman nor infrared", "gruneisen_parameter": -1.3, "slope_cm-1_per_GPa": -3.1, "kinetic_energy_and_motion": "N 92%; turns CN₂ groups"}, {"frequency_cm-1": 193, "symmetry": "Eg", "allowed_in": "Raman", "gruneisen_parameter": -0.23, "slope_cm-1_per_GPa": -0.6, "kinetic_energy_and_motion": "N 91%; turns CN₂ groups"}, {"frequency_cm-1": 197, "symmetry": "A2g", "allowed_in": "neither Raman nor infrared", "gruneisen_parameter": -0.42, "slope_cm-1_per_GPa": -1.1, "kinetic_energy_and_motion": "Sc 79%, N 20%"}, {"frequency_cm-1": 206, "symmetry": "A1g", "allowed_in": "Raman", "gruneisen_parameter": -0.49, "slope_cm-1_per_GPa": -1.4, "kinetic_energy_and_motion": "N 59%, Sc 41%; turns CN₂ groups"}, {"frequency_cm-1": 210, "symmetry": "Eu", "allowed_in": "infrared", "gruneisen_parameter": -0.2, "slope_cm-1_per_GPa": -0.6, "kinetic_energy_and_motion": "N 64%, C 27%; shifts CN₂ groups"}, {"frequency_cm-1": 245, "symmetry": "Eg", "allowed_in": "Raman", "gruneisen_parameter": 0.75, "slope_cm-1_per_GPa": 2.6, "kinetic_energy_and_motion": "Sc 83%"}, {"frequency_cm-1": 262, "symmetry": "Eu", "allowed_in": "infrared", "gruneisen_parameter": 0.37, "slope_cm-1_per_GPa": 1.3, "kinetic_energy_and_motion": "N 64%, Sc 21%"}, {"frequency_cm-1": 285, "symmetry": "Eu", "allowed_in": "infrared", "gruneisen_parameter": 1.17, "slope_cm-1_per_GPa": 4.7, "kinetic_energy_and_motion": "N 60%, Sc 25%"}, {"frequency_cm-1": 309, "symmetry": "Eg", "allowed_in": "Raman", "gruneisen_parameter": 1.58, "slope_cm-1_per_GPa": 6.8, "kinetic_energy_and_motion": "N 66%, C 29%; shifts CN₂ groups"}, {"frequency_cm-1": 328, "symmetry": "Eg", "allowed_in": "Raman", "gruneisen_parameter": 0.65, "slope_cm-1_per_GPa": 3.0, "kinetic_energy_and_motion": "Sc 73%, N 25%"}, {"frequency_cm-1": 331, "symmetry": "A2u", "allowed_in": "infrared", "gruneisen_parameter": 1.73, "slope_cm-1_per_GPa": 8.0, "kinetic_energy_and_motion": "Sc 54%, N 37%; stretches Sc–N"}, {"frequency_cm-1": 338, "symmetry": "Eu", "allowed_in": "infrared", "gruneisen_parameter": 1.56, "slope_cm-1_per_GPa": 7.4, "kinetic_energy_and_motion": "N 53%, Sc 26%, C 21%; stretches Sc–N"}, {"frequency_cm-1": 353, "symmetry": "Eg", "allowed_in": "Raman", "gruneisen_parameter": 1.43, "slope_cm-1_per_GPa": 7.0, "kinetic_energy_and_motion": "N 75%, Sc 20%; turns CN₂ groups"}, {"frequency_cm-1": 361, "symmetry": "A1g", "allowed_in": "Raman", "gruneisen_parameter": 1.86, "slope_cm-1_per_GPa": 9.4, "kinetic_energy_and_motion": "N 56%, C 26%, Sc 19%; stretches Sc–N"}, {"frequency_cm-1": 369, "symmetry": "Eu", "allowed_in": "infrared", "gruneisen_parameter": 1.48, "slope_cm-1_per_GPa": 7.6, "kinetic_energy_and_motion": "N 67%, Sc 25%; turns CN₂ groups"}, {"frequency_cm-1": 371, "symmetry": "Eg", "allowed_in": "Raman", "gruneisen_parameter": 0.98, "slope_cm-1_per_GPa": 5.1, "kinetic_energy_and_motion": "N 59%, C 24%, Sc 17%; shifts CN₂ groups"}, {"frequency_cm-1": 371, "symmetry": "A1u", "allowed_in": "neither Raman nor infrared", "gruneisen_parameter": 0.89, "slope_cm-1_per_GPa": 4.6, "kinetic_energy_and_motion": "Sc 93%"}, {"frequency_cm-1": 377, "symmetry": "A2g", "allowed_in": "neither Raman nor infrared", "gruneisen_parameter": 1.56, "slope_cm-1_per_GPa": 8.2, "kinetic_energy_and_motion": "N 80%; turns CN₂ groups"}, {"frequency_cm-1": 410, "symmetry": "A2g", "allowed_in": "neither Raman nor infrared", "gruneisen_parameter": 0.65, "slope_cm-1_per_GPa": 3.7, "kinetic_energy_and_motion": "N 67%, C 30%; shifts CN₂ groups"}, {"frequency_cm-1": 432, "symmetry": "A1u", "allowed_in": "neither Raman nor infrared", "gruneisen_parameter": 0.85, "slope_cm-1_per_GPa": 5.1, "kinetic_energy_and_motion": "N 57%, C 37%; shifts CN₂ groups"}, {"frequency_cm-1": 468, "symmetry": "A2u", "allowed_in": "infrared", "gruneisen_parameter": 0.75, "slope_cm-1_per_GPa": 4.9, "kinetic_energy_and_motion": "N 80%, C 19%; turns CN₂ groups"}, {"frequency_cm-1": 634, "symmetry": "Eg", "allowed_in": "Raman", "gruneisen_parameter": -0.16, "slope_cm-1_per_GPa": -1.4, "kinetic_energy_and_motion": "C 65%, N 35%; bends CN₂ groups"}, {"frequency_cm-1": 635, "symmetry": "Eu", "allowed_in": "infrared", "gruneisen_parameter": -0.17, "slope_cm-1_per_GPa": -1.5, "kinetic_energy_and_motion": "C 65%, N 35%; bends CN₂ groups"}, {"frequency_cm-1": 638, "symmetry": "A2g", "allowed_in": "neither Raman nor infrared", "gruneisen_parameter": -0.09, "slope_cm-1_per_GPa": -0.8, "kinetic_energy_and_motion": "C 63%, N 37%; bends CN₂ groups"}, {"frequency_cm-1": 646, "symmetry": "A2u", "allowed_in": "infrared", "gruneisen_parameter": -0.02, "slope_cm-1_per_GPa": -0.2, "kinetic_energy_and_motion": "C 56%, N 44%; bends CN₂ groups"}, {"frequency_cm-1": 679, "symmetry": "Eu", "allowed_in": "infrared", "gruneisen_parameter": -0.09, "slope_cm-1_per_GPa": -0.9, "kinetic_energy_and_motion": "C 61%, N 39%; bends CN₂ groups"}, {"frequency_cm-1": 680, "symmetry": "Eg", "allowed_in": "Raman", "gruneisen_parameter": -0.09, "slope_cm-1_per_GPa": -0.8, "kinetic_energy_and_motion": "C 61%, N 39%; bends CN₂ groups"}, {"frequency_cm-1": 698, "symmetry": "A1g", "allowed_in": "Raman", "gruneisen_parameter": -0.09, "slope_cm-1_per_GPa": -0.8, "kinetic_energy_and_motion": "C 61%, N 39%; bends CN₂ groups"}, {"frequency_cm-1": 709, "symmetry": "A1u", "allowed_in": "neither Raman nor infrared", "gruneisen_parameter": -0.01, "slope_cm-1_per_GPa": -0.1, "kinetic_energy_and_motion": "C 53%, N 47%; bends CN₂ groups"}, {"frequency_cm-1": 1362, "symmetry": "Eu", "allowed_in": "infrared", "gruneisen_parameter": 0.29, "slope_cm-1_per_GPa": 5.4, "kinetic_energy_and_motion": "N 100%; stretches C–N symmetrically"}, {"frequency_cm-1": 1372, "symmetry": "A1u", "allowed_in": "neither Raman nor infrared", "gruneisen_parameter": 0.29, "slope_cm-1_per_GPa": 5.6, "kinetic_energy_and_motion": "N 99%; stretches C–N symmetrically"}, {"frequency_cm-1": 1375, "symmetry": "Eg", "allowed_in": "Raman", "gruneisen_parameter": 0.26, "slope_cm-1_per_GPa": 5.0, "kinetic_energy_and_motion": "N 100%; stretches C–N symmetrically"}, {"frequency_cm-1": 1384, "symmetry": "A1g", "allowed_in": "Raman", "gruneisen_parameter": 0.27, "slope_cm-1_per_GPa": 5.2, "kinetic_energy_and_motion": "N 100%; stretches C–N symmetrically"}, {"frequency_cm-1": 2056, "symmetry": "Eg", "allowed_in": "Raman", "gruneisen_parameter": 0.23, "slope_cm-1_per_GPa": 6.5, "kinetic_energy_and_motion": "C 72%, N 28%; stretches C–N antisymmetrically"}, {"frequency_cm-1": 2060, "symmetry": "Eu", "allowed_in": "infrared", "gruneisen_parameter": 0.28, "slope_cm-1_per_GPa": 7.9, "kinetic_energy_and_motion": "C 72%, N 28%; stretches C–N antisymmetrically"}, {"frequency_cm-1": 2082, "symmetry": "A2u", "allowed_in": "infrared", "gruneisen_parameter": 0.3, "slope_cm-1_per_GPa": 8.7, "kinetic_energy_and_motion": "C 74%, N 26%; stretches C–N antisymmetrically"}, {"frequency_cm-1": 2275, "symmetry": "A2g", "allowed_in": "neither Raman nor infrared", "gruneisen_parameter": 0.3, "slope_cm-1_per_GPa": 9.4, "kinetic_energy_and_motion": "C 69%, N 31%; stretches C–N antisymmetrically"}], "bulk_modulus_GPa": 72, "percent_change_of_axes_for_1_percent_of_volume": {"a": 0.5, "c": 0.0}}, "ground_state": {"method": "r²SCAN", "program": "dft", "energy_above_hull_meV_per_atom": 0, "magnetic_order": "none"}, "notes_on_the_results": {"notes": ["A separate calculation of its harmonic spectrum, by frozen waves, found no imaginary mode at its own wavevectors."]}, "run_times": {"this_property": ["r²SCAN relaxation in a fixed cell, 5 runs (22 atoms, 196 k-points): from 9 s (2 steps) to 14 s (4 steps) on 16 vCPUs (AMD EPYC), summing to 58 s.", "r²SCAN DFPT Γ-point phonons with their ground state, 3 runs (22 atoms, 32 k-points): 22 to 29 s each on 16 vCPUs (AMD EPYC), summing to 75 s.", "Together these used 35 vCPU-minutes."]}}